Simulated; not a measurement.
{"film": "amorphous Ga–Zn oxide (Ga:Zn = 2:1)", "defect": "one H in an oxygen vacancy", "method": "Plane-wave PAW DFT in VASP 6.6.1, with the potentials In_d, Ga_d_GW, Zn, O and H, at 450 eV, in a periodic amorphous cell of about 72 metal atoms, made self-consistent at the one k-point (¼, ¼, ¼). Each run begins with a rough one in PBEsol, which in a charged cell gives a BRMIX warning, as it starts from neutral atoms. Every run is a single point at a structure that r²SCAN relaxed in our DFT code, in a cell that a learned potential had quenched. A defect's structure is a minimum from a search about one site. It needn't be the lowest there, nor its charge the stable one. The cell has one defect for about 100 O, and a uniform background cancels any charge. Its O are matched to the perfect film's by the least movement, which also names any vacant site, and a distance from the defect is from the nearest of that site and its H. r²SCAN and LAK are meta-GGAs, and HSE06 is a screened hybrid. A hyperfine coupling, as ESR or ENDOR sees it, is between the cell's one unpaired electron and a nucleus, with the atoms at rest, scalar relativity and no spin–orbit coupling. It has an isotropic (Fermi contact) part and a dipolar one, and its principal values include both. The core's polarisation is included for O, and left out for the metals. The nuclear g-factors are 5.586 for ¹H, −0.758 for ¹⁷O, 1.231 for ¹¹⁵In, 1.344 for ⁶⁹Ga and 0.350 for ⁶⁷Zn, from PySCF's table. An atom's spin is that within its own sphere, so the atoms' spins add up to less than one, and H's small sphere holds only about 37% of a neutral H atom's. The spread is the share of the atoms over which the spin lies, by the participation ratio of their spins' sizes. The pattern's standard deviation is that in field of all the ESR lines together, resolved splittings included, from the couplings of all the cell's In, Ga and H, taken as those isotopes, over all directions, at a g of 2 and in a much greater field. It isn't one line's width, and where one nucleus gives most of it, ESR may see separate lines. In, Ga and Zn count as bonded to O within 2.65, 2.35 and 2.5 Å, and to H within 2.45, 2.2 and 2.25, and H to O within 1.3.", "film's_making": "The film is modelled by 8 cubic, periodic and stoichiometric cells of 168 atoms, with no surface and no hydrogen of their own. A learned potential cooled each from a melt, at 10 K/ps from 1,900 to 700 K, at no pressure. r²SCAN relaxed the cells to zero pressure, though a cube keeps a shear stress of about 1 GPa, and aged them: it put a vacancy (neutral, and +2) or a proton at each O, or a hydride beside each metal atom, relaxed, undid that and relaxed again, and kept any form that was over 0.04 eV lower with no O–O or metal–metal bond. A wider search can still find lower ones. A sputtered or ALD film isn't made so, and its structure may differ.", "known_errors": "Such a form is almost never the stable one, and many sites have none. Of about 2,100, 99% lay over the mean of the two neighbouring charges in HSE06, and a neutral H atom by 1.7 to 3.2 eV. In eight small radicals in r²SCAN, each element's largest principal values were on average within 3% of those of PySCF with all electrons. In another, whose spin lies in a p orbital of O, r²SCAN's isotropic part there was 50% too large, and HSE06's 4%. At a Zn with spin in its d shell, the core's term that is left out can exceed the isotropic coupling. In six defects' cells in r²SCAN, four k-points moved the largest isotropic coupling by at most 3%, though in three the gap closed, so a larger cell, which wasn't tried, might not hold the electron so. LAK's and HSE06's values are at r²SCAN's structure, and would differ at their own. No second code has repeated a film.", "lab_check": "Against the largest principal values at ten nuclei, of interstitial Zn in ZnSe, H in CaF₂, muonium in MgO and the radicals ZnH, GaO and InO, HSE06's median miss was 5%, with eight within 30%, which passes our bars of 15% and three quarters. r²SCAN's was 5%, and LAK's 6%. But the only Ga and In among them, in GaO and InO, were 46 and 68% too small in HSE06, 30 and 44% in r²SCAN, and 10 and 12% in LAK. We found no measured coupling of a vacancy, or in a film.", "series": "Hyperfine couplings: single H atoms in oxygen vacancies in amorphous Ga–Zn oxide (Ga:Zn = 2:1)", "cell": {"name": "cell 3, site 101", "atoms_with_no_defect": "Ga48 Zn24 O96", "side_Å": 12.69, "film's_density_g/cm³": 5.08}, "charge": "0", "hydrogen_is": "H on metal", "metals_about_the_vacant_site_in_the_perfect_film": "Ga3", "atoms_within_4_Å_of_the_defect_or_described_below,_by_their_numbers_in_this_cell,_xyz_in_Å": "the vacant site: -0.43 -0.17 -0.29; H 167: 0.00 0.00 0.00; Ga 7: 0.20 -1.69 0.01; Ga 31: 1.11 1.30 0.18; Ga 0: -1.41 -0.42 -1.91; O 98: 0.08 1.64 1.90; O 78: 1.46 1.02 -1.80; O 95: 0.61 -1.77 1.78; O 73: 1.80 -1.75 -0.95; Zn 55: -0.20 -0.20 2.78; O 108: -0.05 -1.02 -2.99; O 89: -1.73 1.42 -2.31; O 79: 2.68 0.80 0.97; O 76: -2.25 2.04 0.53; O 130: 0.43 2.95 -0.42; Ga 15: 1.72 -0.69 -2.47; O 87: -0.62 -3.31 -0.22; O 123: -1.98 -0.67 2.63; Zn 52: -3.04 0.69 1.76; Ga 3: -0.85 3.22 0.91; O 105: -3.16 -1.09 -2.25; Zn 65: 0.06 2.57 -2.51; Ga 37: -3.00 2.15 -1.13; O 131: -3.95 -0.62 0.49; Zn 63: -0.28 -0.96 -4.94", "electrons": "one more than O²⁻, OH⁻, H⁻ and H₂ need", "spin's_spread": {"r²SCAN": 0.038, "LAK": 0.037, "HSE06": 0.035}, "atom_with_the_most_spin_in_its_sphere": {"r²SCAN": "Ga 0", "LAK": "Ga 0", "HSE06": "Ga 0"}, "nuclei,_which_are_any_H_and_the_atoms_with_the_most_spin_or_contact_density": [{"nucleus": "¹H of atom 167", "neighbours_(and_how_many_O_each_metal_has)": "Ga at 1.71 Å (3 O), Ga at 1.72 Å (4 O); nearest O at 2.50 and 2.54 Å", "spin_in_s,_p_and_d": {"r²SCAN": "0.036 0.004 0.000", "LAK": "0.034 0.004 0.000", "HSE06": "0.035 0.004 0.000"}, "isotropic_coupling_MHz": {"r²SCAN": 146, "LAK": 135, "HSE06": 138}, "principal_values_MHz": {"r²SCAN": [136, 138, 165], "LAK": [125, 126, 155], "HSE06": [128, 129, 158]}}, {"nucleus": "⁶⁹Ga of atom 0", "neighbours": "O at 1.84, 1.90 and 1.91 Å; nearest metal Ga at 2.82 Å", "from_the_defect_Å": 1.92, "in_the_perfect_film": "O at 1.82, 1.86, 1.87 and 1.88 Å; nearest metal Ga at 3.05 Å", "moved_from_there_Å": 0.25, "spin_in_s,_p_and_d": {"r²SCAN": "0.124 0.105 0.006", "LAK": "0.130 0.108 0.004", "HSE06": "0.127 0.107 0.009"}, "isotropic_coupling_MHz": {"r²SCAN": 2458, "LAK": 2590, "HSE06": 2484}, "principal_values_MHz": {"r²SCAN": [2390, 2391, 2591], "LAK": [2516, 2517, 2735], "HSE06": [2414, 2414, 2623]}}, {"nucleus": "¹⁷O of atom 108", "neighbours_(and_how_many_O_each_metal_has)": "Ga at 1.84 Å (3 O), Ga at 1.88 Å (4 O), Zn at 1.97 Å (4 O)", "from_the_defect_Å": 2.86, "in_the_perfect_film": "Ga at 1.82 Å (4 O), Ga at 1.87 Å (4 O), Zn at 1.98 Å (4 O)", "moved_from_there_Å": 0.07, "spin_in_s,_p_and_d": {"r²SCAN": "0.007 0.067 0.000", "LAK": "0.007 0.068 0.000", "HSE06": "0.007 0.065 0.000"}, "isotropic_coupling_MHz": {"r²SCAN": -62.5, "LAK": -65.0, "HSE06": -62.4}, "principal_values_MHz": {"r²SCAN": [-48.7, -49.0, -89.9], "LAK": [-51.9, -52.0, -91.2], "HSE06": [-48.6, -49.1, -89.5]}}, {"nucleus": "⁶⁹Ga of atom 31", "neighbours": "O at 1.83, 1.88, 2.03 and 2.03 Å; H at 1.72 Å; nearest metal Ga at 2.84 Å", "from_the_defect_Å": 1.72, "in_the_perfect_film": "O at 1.85, 1.88, 1.97, 2.02 and 2.03 Å; nearest metal Ga at 2.82 Å", "moved_from_there_Å": 0.24, "spin_in_s,_p_and_d": {"r²SCAN": "0.023 0.036 0.009", "LAK": "0.023 0.037 0.008", "HSE06": "0.023 0.037 0.009"}, "isotropic_coupling_MHz": {"r²SCAN": 444, "LAK": 414, "HSE06": 431}, "principal_values_MHz": {"r²SCAN": [418, 418, 494], "LAK": [388, 389, 467], "HSE06": [405, 405, 482]}}, {"nucleus": "¹⁷O of atom 87", "neighbours_(and_how_many_O_each_metal_has)": "Ga at 1.83 Å (3 O), Ga at 1.89 Å (4 O), Zn at 2.13 Å (4 O)", "from_the_defect_Å": 3.15, "in_the_perfect_film": "Ga at 1.80 Å (4 O), Ga at 1.87 Å (4 O), Zn at 2.12 Å (4 O)", "moved_from_there_Å": 0.05, "spin_in_s,_p_and_d": {"r²SCAN": "0.004 0.042 0.000", "LAK": "0.004 0.047 0.000", "HSE06": "0.005 0.041 0.000"}, "isotropic_coupling_MHz": {"r²SCAN": -39.4, "LAK": -40.0, "HSE06": -38.7}, "principal_values_MHz": {"r²SCAN": [-30.8, -30.9, -56.5], "LAK": [-31.1, -31.5, -57.3], "HSE06": [-30.2, -30.2, -55.6]}}, {"nucleus": "⁶⁹Ga of atom 7", "neighbours": "O at 1.82, 1.83 and 1.87 Å; H at 1.71 Å; nearest metal Ga at 2.82 Å", "from_the_defect_Å": 1.68, "in_the_perfect_film": "O at 1.80, 1.80, 1.85 and 1.85 Å; nearest metal Ga at 3.06 Å", "moved_from_there_Å": 0.2, "spin_in_s,_p_and_d": {"r²SCAN": "0.004 0.014 0.017", "LAK": "0.002 0.012 0.018", "HSE06": "0.004 0.016 0.018"}, "isotropic_coupling_MHz": {"r²SCAN": 68, "LAK": 31, "HSE06": 78}, "principal_values_MHz": {"r²SCAN": [49, 53, 101], "LAK": [11, 15, 67], "HSE06": [59, 63, 114]}}, {"nucleus": "⁶⁷Zn of atom 63", "neighbours": "O at 1.89, 1.95, 1.97 and 2.01 Å; nearest metal Zn at 3.01 Å", "from_the_defect_Å": 4.72, "in_the_perfect_film": "O at 1.89, 1.95, 1.98 and 2.02 Å; nearest metal Ga at 3.02 Å", "moved_from_there_Å": 0.02, "spin_in_s,_p_and_d": {"r²SCAN": "0.003 0.003 0.003", "LAK": "0.003 0.003 0.003", "HSE06": "0.003 0.003 0.002"}, "isotropic_coupling_MHz": {"r²SCAN": 12.6, "LAK": 11.7, "HSE06": 11.3}, "principal_values_MHz": {"r²SCAN": [11.6, 11.7, 14.7], "LAK": [10.7, 10.7, 13.7], "HSE06": [10.4, 10.5, 13.1]}}], "ESR_pattern's_standard_deviation_mT": {"whole": {"r²SCAN": 99.9, "LAK": 104.9, "HSE06": 100.9}, "without_the_nucleus_that_adds_most": {"r²SCAN": 18.3, "LAK": 17.0, "HSE06": 17.8}}, "run_times": ["r²SCAN single point with spin, and hyperfine couplings, in VASP (168 atoms): 1,130 s on 16 vCPUs (Intel Xeon).", "LAK single point with spin, and hyperfine couplings, in VASP (168 atoms): 1,429 s on 16 vCPUs (Intel Xeon).", "HSE06 single point with spin, and hyperfine couplings, in VASP (168 atoms): 7,365 s on 32 vCPUs (AMD EPYC)."]}